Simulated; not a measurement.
{"formula": "La2Mg16Pd", "space_group": "R3m", "property": "Bader charges", "method": {"name": "r²SCAN, with Bader's analysis of the density", "program": "our DFT code", "known_error": "In our tests on over 100 crystals, our DFT code's and VASP's mean charges of an element differed by 0.01 e in the median, and by about 0.3 e at most, in perchlorates, where our DFT code's match a calculation with all the electrons."}, "notes": ["Sites are numbered by element in the order of the structure's list, and are given only where an element's atoms differ by 0.05 e or more.", "A Bader charge is not an oxidation state: in a salt it's usually smaller, and in an alloy it also counts how the atoms share the space.", "Our own script averages the atoms' charges, and gives any maximum of the density on a bond between two like atoms of a non-metal or metalloid to those atoms.", "Electrons between the atoms, as in an electride, count as an atom's unless the density has a maximum there."], "caution": "Some of these results are doubtful; see the notes after them.", "values": {"mean_charges_e": {"La": 1.17, "Mg": null, "Pd": -2.78}, "charges_of_unlike_sites_e": {"La1": 1.2, "La2": 1.13}, "mean_basin_volumes_Å3": {"La": 30.2, "Mg": 14.4, "Pd": 42.9}, "electrons_outside_the_atoms_per_formula_unit": null}, "structure": {"cell": {"a": 10.224, "c": 15.051}, "sites": [["La", "3a", 0, 0, 0], ["La", "3a", 0, 0, 0.3393], ["Mg", "3a", 0, 0, 0.5909], ["Mg", "9b", 0.1663, 0.8337, 0.1579], ["Mg", "9b", 0.1677, 0.8323, 0.8517], ["Mg", "9b", 0.1762, 0.8238, 0.505], ["Mg", "18c", 0.0006, 0.2954, 0.6728], ["Pd", "3a", 0, 0, 0.7765]], "relaxed_in": "r²SCAN", "starting_structure": "a calculated one from the Alexandria database"}, "ground_state": {"method": "r²SCAN", "program": "our DFT code", "energy_above_hull_meV_per_atom": 48, "magnetic_order": "none"}, "notes_on_the_results": {"notes": ["The density has maxima away from the nuclei, whose 12.43 electrons per formula unit belong to no atom.", "Some are so faint that a small change of the density could remove them. Mg has +0.81 e with them and about +0.17 without, so its charge is not settled.", "The basins leave out 27% of the cell, where the density is under 0.001 electrons per bohr³ or belongs to no atom."]}, "run_times": {"this_property": ["Our DFT code, r²SCAN single point with Bader charges (19 atoms, 200 k-points): 41 s on 16 vCPUs (Intel Xeon)."]}}